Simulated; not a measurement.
{"formula": "Ba2BiTaO6", "space_group": "R-3", "property": "phonon spectrum", "method": {"name": "harmonic phonons by finite displacements in r²SCAN", "program": "The DFT code for the forces and phonopy 4.13 for the interpolation, with our own scripts for the force constants and sums", "known_error": "In our tests of r²SCAN on insulators without moments, the highest optical frequency at Γ, without any longitudinal shift, was typically 1.3% from the measured one (91 crystals) and the entropy at 298 K 1.2% (62), with nine in ten within about 6 and 4%, but one soft polar mode was 30% too low."}, "notes": ["The force constants are from frozen waves at 4 distinct wavevectors, on a superlattice that is at least 12 Å across.", "The LO–TO splitting is from Born charges and ε∞ found by perturbation theory with r²SCAN.", "The sums over the modes are given whether or not the crystal survives to each temperature, and leave out anharmonicity and thermal expansion.", "An instability between the calculated wavevectors could be missed, as could a weak one to a uniform strain.", "The Debye temperature is that of a Debye spectrum with the same mean frequency, and can lie far from the usual one, which rests on the sound waves.", "Wavevectors q are in the reciprocal axes of the conventional cell.", "The vibrations are calculated without spin–orbit coupling, which can shift them with such heavy atoms.", "The remaining notes are on the crystal's structure and ground state.", "With spin–orbit coupling a gap in r²SCAN is usually too narrow, so it needn't be nearer the real one than the gap without."], "caution": "Some of these results are doubtful; see the notes after them.", "structure": {"cell": {"a": 6.094, "c": 14.717}, "sites": [["Ba", "6c", 0, 0, 0.2511], ["Bi", "3a", 0, 0, 0], ["Ta", "3b", 0, 0, 0.5], ["O", "18f", 0.03, 0.4618, 0.2445]], "relaxed_in": "r²SCAN", "starting_structure": "a calculated one from the Materials Project"}, "values": {"has_imaginary_modes": false, "highest_frequency_cm-1": 776, "optical_frequencies_at_gamma_cm-1": [23, 23, 71, 89, 92, 92, 107, 107, 111, 116, 116, 180, 180, 182, 217, 238, 239, 239, 347, 372, 372, 383, 400, 400, 546, 546, 776], "frequencies_at_zone_boundary_cm-1": {"q = (0, 1/2, 1)": [13, 53, 54, 59, 63, 71, 80, 81, 88, 93, 103, 106, 126, 150, 194, 198, 205, 227, 259, 270, 325, 328, 348, 392, 404, 406, 422, 550, 672, 763], "q = (1/2, 0, 1/2)": [35, 52, 61, 65, 70, 70, 83, 89, 107, 130, 134, 139, 151, 152, 169, 184, 215, 249, 262, 279, 332, 354, 384, 388, 457, 465, 506, 512, 683, 749], "q = (0, 0, 3/2)": [45, 45, 67, 74, 80, 80, 113, 113, 133, 133, 137, 138, 138, 146, 171, 208, 208, 245, 288, 288, 350, 350, 350, 368, 462, 462, 510, 510, 683, 748]}, "dispersion_cm-1": {"(ζ, 0, 0)": {"ζ = 0": [0, 0, 0, 23, 23, 71, 89, 92, 105, 107, 111, 116, 116, 173, 180, 182, 191, 217, 238, 239, 344, 347, 372, 372, 383, 400, 546, 546, 641, 776], "ζ = 3/4*": [34, 44, 63, 68, 78, 83, 92, 104, 106, 116, 127, 136, 146, 159, 172, 195, 218, 243, 265, 276, 324, 358, 366, 377, 419, 453, 506, 512, 675, 757], "ζ = 3/2": [13, 53, 54, 59, 63, 71, 80, 81, 88, 93, 103, 106, 126, 150, 194, 198, 205, 227, 259, 270, 325, 328, 348, 392, 404, 406, 422, 550, 672, 763]}, "(ζ, ζ, 0)": {"ζ = 0": [0, 0, 0, 23, 23, 71, 89, 92, 105, 107, 111, 116, 116, 173, 180, 182, 191, 217, 238, 239, 344, 347, 372, 372, 383, 400, 546, 546, 641, 776], "ζ = 1/3*": [35, 42, 59, 64, 70, 77, 88, 95, 102, 116, 118, 120, 140, 148, 189, 199, 213, 248, 258, 284, 312, 332, 374, 389, 417, 433, 470, 518, 683, 760], "ζ = 1/2": [13, 53, 54, 59, 63, 71, 80, 81, 88, 93, 103, 106, 126, 150, 194, 198, 205, 227, 259, 270, 325, 328, 348, 392, 404, 406, 422, 550, 672, 763]}, "(0, 0, ζ)": {"ζ = 0": [0, 0, 0, 23, 23, 89, 92, 92, 98, 107, 107, 116, 116, 176, 180, 180, 182, 237, 239, 239, 313, 347, 372, 372, 400, 400, 546, 546, 637, 776], "ζ = 3/4*": [22, 22, 62, 62, 73, 85, 92, 111, 111, 117, 117, 131, 131, 158, 183, 198, 198, 246, 258, 258, 331, 358, 363, 363, 422, 422, 536, 536, 656, 766], "ζ = 3/2": [45, 45, 67, 74, 80, 80, 113, 113, 133, 133, 137, 138, 138, 146, 171, 208, 208, 245, 288, 288, 350, 350, 350, 368, 462, 462, 510, 510, 683, 748]}}, "density_of_states": {"bin_width_cm-1": 40, "percent_of_modes": [3, 16, 16, 10, 7, 5, 8, 2, 6, 6, 6, 2, 2, 3, 0, 0, 2, 1, 1, 2]}, "mean_frequency_cm-1": 245, "mean_frequency_by_element_cm-1": {"Ba": 92, "Bi": 104, "Ta": 173, "O": 332}, "debye_temperature_of_the_mean_frequency_K": 471, "widest_gap_cm-1": 78, "branch_groups": [{"branches": 28, "range_cm-1": [0, 559], "kinetic_energy_percent": {"O": 57, "Ba": 21, "Bi": 11, "Ta": 11}}, {"branches": 1, "range_cm-1": [637, 686], "kinetic_energy_percent": {"O": 96}}, {"branches": 1, "range_cm-1": [748, 776], "kinetic_energy_percent": {"O": 100}}], "zero_point_energy_meV_per_atom": 45.6, "vibrational_free_energy_meV_per_atom": {"50 K": 45, "100 K": 41, "200 K": 23, "298 K": -4, "600 K": -128, "1000 K": -348}, "vibrational_entropy_J_per_K_mol_atoms": {"50 K": 4.5, "100 K": 11.4, "200 K": 22.5, "298 K": 30.6, "600 K": 46.6, "1000 K": 59.0}, "isochoric_heat_capacity_J_per_K_mol_atoms": {"50 K": 7.2, "100 K": 12.9, "200 K": 18.8, "298 K": 21.4, "600 K": 23.9, "1000 K": 24.5}, "isochoric_specific_heat_at_298_K_J_per_g_K": 0.282, "mean_on_site_force_constant_N_per_m": {"Ba": 87, "Bi": 186, "Ta": 428, "O": 138}, "rms_displacement_along_one_axis_at_298_K_Å": null, "rms_displacement_along_one_axis_at_0_K_Å": null, "rms_displacement_by_axis_at_298_K_Å": null}, "ground_state": {"method": "r²SCAN", "program": "dft", "energy_above_hull_meV_per_atom": 10, "magnetic_order": "none"}, "notes_on_the_results": {"notes": ["No mode is imaginary at the wavevectors that were calculated. Between them the interpolation dips to 20i cm⁻¹ in a few modes, which is probably its own error. Calculated directly at q = (0, 1/6, 1/3), where it gave 18i, the lowest mode is 2 cm⁻¹.", "The optical frequencies at Γ are without the shift of the longitudinal modes, which takes none above the highest.", "The zone's boundary is listed only where a wave doubles the cell. The softest mode there has 42% of its kinetic energy on O, 30% on Bi and 19% on Ba, and moves the atoms mostly perpendicular to c. O moves furthest.", "The displacements are unsettled and may be far off, and the sums at 50 to 200 K are less sure than the rest, since they rest on the longest waves, which the interpolation makes too soft.", "The dispersion's lines are in the reciprocal axes of the conventional cell, and run from Γ up to the wave that doubles the primitive cell. A point with * is interpolated, which is least sure for the lowest branches, and can make a real mode imaginary. At ζ = 0 the longitudinal modes have their shift for that direction. Here the interpolation may well make the lowest modes too soft.", "The remaining notes are on the crystal's structure and ground state.", "Without spin–orbit coupling, a wide gap in r²SCAN of an oxide of Bi is typically within about 10% of the measured edge of absorption."]}, "run_times": {"this_property": ["r²SCAN single point, 14 runs (10 atoms): from 14 s (128 k-points) to 32 s (150 k-points) on 4 vCPUs (AMD EPYC), summing to 5.8 min.", "r²SCAN single point, 53 runs: from 11 s (20 atoms, 64 k-points) to 86 s (60 atoms, 25 k-points) on 16 vCPUs (AMD EPYC), summing to 27 min.", "r²SCAN DFPT permittivity and Born charges with their ground state (10 atoms, 98 k-points, further k-points of its own for the field's response): 15 s on 16 vCPUs (AMD EPYC).", "phonopy, phonon spectrum and thermal properties from given force constants (10 atoms): 3 s on 4 vCPUs (AMD EPYC).", "phonopy, phonon density of states from given force constants (10 atoms): 2 s on 4 vCPUs (AMD EPYC).", "phonopy, phonon dispersion from given force constants (10 atoms): 2 s on 4 vCPUs (AMD EPYC).", "Together these used 7.7 vCPU-hours."]}}